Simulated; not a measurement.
{"formula": "Nb5N6", "space_group": "P6_3/mcm", "property": "core-level shift in X-ray photoemission", "of": {"line": "N 1s", "reference": "TiN, in space group 225"}, "method": {"name": "r²SCAN without spin–orbit coupling, with a core electron lifted to the Fermi level on one atom in a supercell of 66 atoms, and the valence electrons relaxed (ΔSCF). Our own script subtracts the reference crystal's result", "program": "VASP 6.6.1", "known_error": "In our tests on 43 lines of metals it missed the measured shifts by 0.3 eV on average, and Pd's and Pt's in intermetallics were about 0.6 too high."}, "notes": ["A positive shift is a higher binding energy than the reference's. The initial-state part is from the level's depth in the ground state, and the screening part is positive where the hole is screened less well than in the reference. Satellites, vibrations and surfaces are left out.", "The level's depth is from the crystal's own cell, and the screening part from two runs of the supercell with the same settings, with the hole and without. There the hole's atom is a species of its own, and the others may have softer PAW files.", "The reference was calculated at its measured structure."], "values": {"binding_energy_from_the_fermi_level_eV": 397.2, "binding_energy_shift_eV": 0.03, "initial_state_part_eV": 0.13, "screening_part_eV": -0.09, "counted_from": "the Fermi level", "reference_counted_from": "the Fermi level"}, "structure": {"cell": {"a": 5.21, "c": 10.405}, "sites": [["Nb", "4d", "1/3", "2/3", 0], ["Nb", "6g", 0.3244, 0, 0.25], ["N", "12k", 0.3414, 0, 0.6221]], "relaxed_in": "r²SCAN", "starting_structure": "a measured one from the Crystallography Open Database"}, "ground_state": {"method": "r²SCAN", "program": "our DFT code", "energy_above_hull_meV_per_atom": 0, "magnetic_order": "none"}, "run_times": {"this_property": ["VASP, r²SCAN ground state with its core levels, 2 runs: 46 s (2 atoms, 22×22×22 k-mesh) and 4.1 min (22 atoms, 500 k-points) on 16 vCPUs (AMD EPYC).", "VASP, r²SCAN ΔSCF core-level binding energy from a ground state and a core-hole run, 2 runs: 6.1 min (54 atoms, 4×4×4 k-mesh) and 13 min (66 atoms, 48 k-points) on 16 vCPUs (AMD EPYC).", "Together these used 6.5 vCPU-hours.", "Its runs, timed or not, include those on its reference."]}}